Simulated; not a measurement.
{"formula": "BaSi2O2N2", "space_group": "Cmc2_1", "property": "elastic stiffness", "method": {"name": "r²SCAN, from the stresses under strains of about 1% with the atoms relaxed, at 0 K", "program": "dft", "known_error": "In our tests of r²SCAN on semiconductors and insulators without moments, the bulk modulus was typically 6% from the measured one (167 crystals), and the shear modulus 4%, mostly too high (57)."}, "notes": ["The constants are the independent ones, in Voigt's notation, with x along a and y in the plane of a and b.", "The remaining notes are on the crystal's structure and ground state.", "The gap in r²SCAN is typically 20 to 30% too narrow, by our tests."], "structure": {"cell": {"a": 14.407, "b": 5.333, "c": 4.834}, "sites": [["Ba", "4a", 0, 0.2442, 0], ["Si", "8b", 0.1999, 0.3386, 0.4469], ["O", "8b", 0.0932, 0.2618, 0.5014], ["N", "8b", 0.2207, 0.3676, 0.0927]], "relaxed_in": "r²SCAN", "starting_structure": "a calculated one from the Alexandria database"}, "values": {"bulk_modulus_GPa": null, "shear_modulus_GPa": null, "young_modulus_GPa": null, "poisson_ratio": null, "elastically_stable": false, "elastic_constants_GPa": {"C11": 234, "C12": 33.4, "C13": 53.7, "C22": 169, "C23": 53.0, "C33": 288, "C44": 109, "C55": 66.2, "C66": -2.9}, "density_g_per_cm3": 4.53}, "ground_state": {"method": "r²SCAN", "program": "dft", "energy_above_hull_meV_per_atom": 0, "magnetic_order": "none"}, "notes_on_the_results": {"notes": ["The crystal is mechanically unstable, and has no moduli: the strain ε₆ lowers its energy."]}, "run_times": {"this_property": ["r²SCAN relaxation in a fixed cell for the elastic constants, 7 runs (14 atoms, 120 k-points): from 12 s to 18 s (both of those: 5 steps) on 16 vCPUs (AMD EPYC), summing to 1.7 min."]}}